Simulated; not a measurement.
{"formula": "Sc3CoRu2", "space_group": "Cmmm", "property": "relaxed structure and formation energy", "method": {"name": "r²SCAN", "program": "dft", "known_error": "On magnetic metals in our tests, it missed measured formation enthalpies by 0.08 eV per atom and volumes by 2% on average. Its competing phases and elements may have used any of our builds. Put on one zero, their energies agreed within 0.13 meV per atom in nine of ten, but about one magnetic run in fifty ended in another state."}, "notes": ["A learned potential took the relaxation's first steps, and DFT finished it. No distortion of lower symmetry was looked for, except any that an order of spins or orbitals brings, so the crystal may be unstable against one.", "The hull is built from a list of measured and predicted phases of these elements, in the same method. Most of those were relaxed by a learned potential and then loosely by DFT, which in a few left the potential's cell as it was.", "In our tests the cohesive energies of 22 transition metals missed by 0.4 eV per atom on average, and a compound carries its elements' errors in proportion.", "The states at the Fermi level are averaged over about 0.1 eV.", "A label such as Sc1 counts that element's sites, in the structure's order.", "The formation energy is relative to hcp Sc (ferromagnetic in r²SCAN, unlike the real metal; the moments lower that metal by about 40 meV per Sc atom), ferromagnetic fcc Co (lower in r²SCAN than its usual form) and hcp Ru.", "Our list of phases has no other structure of this formula, so none was compared.", "r²SCAN puts the magnetic metals Cr, Fe and Co too low in energy beside many of their compounds, so one that has been made can seem unstable, most of all where that element is among its competing phases. In our tests, the formation energies of CoSb, Co₂P, Zr₂Co, HfCo₂, FeGe, FeSi and Cr₃Si lay about 0.1 to 0.2 eV per atom above measured ones, but those of Pt's alloys with Cr or Fe (CrPt₃, FePt, FePt₃ and Fe₃Pt) lay about as far below.", "r²SCAN can give a metal moments that are too large, or that the real one lacks, and can choose the wrong order."], "values": {"formation_energy_eV_per_atom": -0.483, "energy_above_hull_meV_per_atom": 10, "cohesive_energy_eV_per_atom": 5.38, "band_gap_eV": 0.0, "states_at_fermi_level_per_eV_per_atom": 0.49, "unenhanced_sommerfeld_coefficient_mJ_per_K2_per_mol_of_atoms": 1.15, "density_g_per_cm3": 6.81, "volume_Å3_per_atom": 16.09, "magnetic_order": "antiferromagnetic", "kind_of_order_is_decided_in_this_method": true, "net_moment_μB_per_formula_unit": 0.0, "dimensions_of_bonding": 3, "is_polar": false, "nearest_neighbours_Å": {"Sc–Ru": 2.74, "Sc–Co": 2.75}, "neighbours": {"Sc1": "4 Ru at 2.74 Å, 4 Co at 2.75 Å and 6 Sc (4 at 3.17 and 2 at 3.20 Å)", "Sc2": "6 Ru (4 at 2.75 and 2 at 2.77 Å), 2 Co at 2.75 Å and 6 Sc (4 at 3.17 and 2 at 3.20 Å)", "Co": "8 Sc at 2.75 Å, 4 Ru at 3.16 Å and 2 Co at 3.20 Å", "Ru": "8 Sc (2 at 2.74, 4 at 2.75 and 2 at 2.77 Å), 2 Co at 3.16 Å and 4 Ru at 3.20 Å"}, "lowest_mixture_of_other_formulas": [{"formula": "Sc5Ru4", "space_group": "I4/mmm", "share_of_atoms": 0.75, "formation_energy_eV_per_atom": -0.565, "structure_is_from": "our own calculations"}, {"formula": "ScCo2", "space_group": "Fd-3m", "share_of_atoms": 0.25, "formation_energy_eV_per_atom": -0.275, "structure_is_from": "the Materials Project"}], "energy_above_that_mixture_meV_per_atom": 10}, "structure": {"cell": {"a": 4.482, "b": 13.464, "c": 3.199}, "sites": [["Sc", "2a", 0, 0, 0], ["Sc", "4i", 0, 0.3334, 0], ["Co", "2c", 0.5, 0, 0.5], ["Ru", "4j", 0, 0.165, 0.5]], "relaxed_in": "r²SCAN", "before_relaxation": {"source": "a calculated one from the Alexandria database", "space_group": "Cmmm", "cell": {"a": 4.504, "b": 13.458, "c": 3.192}, "sites": [["Sc", "2a", 0, 0, 0], ["Sc", "4i", 0, 0.334, 0], ["Co", "2c", 0.5, 0, 0.5], ["Ru", "4j", 0, 0.165, 0.5]]}}, "notes_on_the_results": {"notes": ["The relaxed crystal is itself among the listed phases, one from Alexandria."]}, "run_times": {"relaxation_and_ground_state": ["The learned potential PET-OMat, first guess at the structure, which DFT may not use (6 atoms): 6 s on 4 vCPUs (Intel Xeon).", "r²SCAN single point, 9 runs: from 8 s (6 atoms, 105 k-points, spin-polarised) to 33 s (6 atoms, 936 k-points, spin-polarised) on 4 vCPUs, summing to 2.8 min.", "r²SCAN single point, 5 runs (spin-polarised): from 7 s (12 atoms, 192 k-points, light settings) to 28 s (24 atoms, 96 k-points, light settings) on 16 vCPUs (AMD EPYC), summing to 92 s.", "r²SCAN relaxation, 3 runs (spin-polarised): from 10 s (6 atoms, 384 k-points, 5 steps) to 29 s (6 atoms, 936 k-points, 4 steps) on 16 vCPUs (AMD EPYC), summing to 66 s.", "r²SCAN single point with band energies (12 atoms, 468 k-points, bands at 214 k-points, spin-polarised): 28 s on 16 vCPUs (AMD EPYC).", "Together these used 61 vCPU-minutes."]}}